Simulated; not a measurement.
{"material": "amorphous Si₄₇C₃₀N₁₇H₆ at 2.497 g/cm³", "nominal_atomic_percent": {"C": 30.0, "H": 6.0, "N": 17.0, "Si": 47.0}, "how_its_cells_were_made": "Learned potentials (NEPs) cooled 6 melts of about 105 atoms (starting temperature 3600 to 4000 K) at 8.8 to 540 K/ps, at the stated density. Of several coolings of each, the amorphous one of lowest energy was annealed by the learned potential PET-MAD. The amorphous ones were 5 from the NEP fitted to PBEsol. VASP, in r²SCAN+rVV10 without spin, then relaxed each glass's atoms at 0 K. Springs hindered gas molecules from forming while it was hot. The density is an input. So fast a quench leaves far more dangling bonds than a real film has, and the composition may really crystallise or unmix.", "remarks": ["Some of these results are doubtful; see the notes after them."], "cell": "Number 2 of 5. One cell's values scatter about the glass's.", "atoms_in_the_cell": {"C": 32, "H": 6, "N": 18, "Si": 50}, "structure": {"method": "A learned potential's quench, last relaxed in r²SCAN+rVV10 by our DFT code.", "cubic_cell_side_angstrom": 11.082, "positions_angstrom": {"C": [[8.65, 7.06, 7.71], [3.16, 0.82, 10.23], [9.21, 4.22, 9.14], [6.49, 0.37, 6.79], [3.76, 3.95, 1.88], [9.8, 7.92, 4.91], [2.4, 7.78, 5.93], [4.55, 6.87, 3.52], [8.85, 3.13, 2.93], [6.55, 1.11, 3.79], [6.48, 8.1, 0.59], [5.99, 11.0, 9.87], [0.1, 5.81, 5.97], [5.08, 10.61, 1.63], [1.75, 10.87, 5.83], [0.16, 0.15, 0.03], [9.37, 10.2, 6.84], [5.96, 8.6, 8.49], [7.7, 6.44, 3.08], [3.61, 2.15, 7.39], [6.37, 3.67, 7.08], [3.22, 2.28, 4.3], [8.4, 0.36, 1.16], [4.39, 8.11, 2.5], [6.9, 9.11, 4.34], [0.36, 8.6, 7.61], [5.94, 4.2, 4.09], [5.13, 3.21, 9.96], [8.8, 6.3, 11.07], [3.82, 10.15, 7.64], [8.9, 9.26, 9.95], [4.17, 10.38, 4.62]], "H": [[4.06, 6.53, 0.07], [4.3, 5.04, 8.24], [11.04, 7.95, 11.08], [0.24, 5.88, 10.12], [10.86, 11.0, 2.53], [1.75, 6.21, 8.29]], "N": [[6.04, 5.12, 1.25], [6.59, 5.86, 8.88], [0.96, 3.94, 3.39], [10.56, 5.89, 3.02], [9.61, 4.03, 7.7], [3.76, 4.91, 5.73], [1.09, 0.41, 8.24], [1.48, 2.02, 1.7], [10.82, 3.96, 0.78], [9.02, 1.06, 9.03], [3.86, 9.06, 10.58], [2.25, 10.73, 2.77], [9.08, 10.93, 4.0], [9.46, 8.65, 1.98], [6.43, 2.21, 0.99], [8.51, 4.86, 5.36], [6.14, 6.56, 6.02], [8.64, 1.97, 5.97]], "Si": [[3.8, 9.89, 2.84], [8.35, 2.31, 1.21], [8.81, 9.52, 5.07], [5.14, 3.69, 0.73], [1.38, 0.62, 9.9], [5.2, 2.42, 4.34], [9.41, 11.03, 10.48], [0.32, 10.42, 7.02], [2.75, 3.37, 5.98], [9.44, 7.23, 3.2], [9.58, 8.07, 0.23], [3.95, 8.69, 8.84], [9.33, 10.38, 2.37], [3.71, 2.25, 9.28], [6.39, 1.78, 10.25], [5.62, 4.46, 8.62], [0.83, 5.48, 4.21], [6.71, 7.13, 7.62], [9.56, 8.71, 8.13], [1.06, 0.37, 1.68], [6.94, 9.18, 10.09], [0.91, 2.77, 0.21], [6.08, 9.03, 2.18], [0.42, 4.45, 7.34], [6.01, 10.72, 4.91], [6.44, 0.71, 1.96], [4.94, 5.11, 2.73], [2.04, 7.61, 7.85], [3.14, 9.53, 5.94], [8.4, 0.66, 7.24], [7.76, 4.63, 3.77], [5.46, 2.04, 6.65], [2.64, 0.5, 7.38], [7.24, 6.39, 1.17], [10.21, 5.04, 10.63], [10.55, 4.17, 2.52], [4.41, 10.7, 10.89], [8.39, 1.53, 4.25], [8.53, 2.58, 9.83], [2.68, 0.47, 4.38], [3.09, 6.34, 4.83], [9.37, 6.25, 6.05], [0.43, 7.67, 5.92], [2.41, 3.09, 2.79], [4.54, 7.84, 0.57], [8.32, 3.62, 6.57], [6.3, 7.29, 4.39], [8.27, 5.89, 9.23], [5.53, 4.88, 5.79], [5.62, 10.42, 8.04]]}}, "density": {"method": "It's an input.", "g_per_cm3": 2.5}, "pressure": {"method": "The static pressure at that density, in r²SCAN+rVV10 by our DFT code.", "known_error": "It was within 1.5 GPa of VASP's in 19 films. It depends on the quench, and isn't a prediction of a deposited film's stress.", "caution": "Some of these results are doubtful; see the notes after them.", "gpa": -11.6, "notes_on_the_results": {"caution": ["At this density the quenched network is strongly stretched, so the values below aren't those of a film that is free of stress."]}}, "thermal_conductivity": {"method": "Calculated by the harmonic theory of Allen and Feldman, in r²SCAN+rVV10 without spin, by our plane-wave PAW DFT code. That relaxed the cell's atoms again at its volume, to 0.003 eV/Å, and found its force constants by perturbation theory, at 500 eV and the k-point (¼, ¼, ¼). They were interpolated to 4×4×4 wavevectors, with the long-ranged forces of the Born charges. A mode's diffusivity sums its couplings to the others by the heat flux, and we gave that sum's delta function a Gaussian's standard deviation of 1.6 meV, which is four spacings of the lower half of the modes. The modes have Bose–Einstein statistics, and the structure is frozen at every temperature. Anharmonicity, the long free paths of sound waves, any electrons' heat and a film's interfaces are left out.", "known_error": "It failed its check, and can read far too low. For 17 films of silicon nitride, silicon and carbon at room temperature, it gave a median 0.7 of the measured value, and 0.4 to 1.0 for eight in ten. It told them apart no better than one constant does. Hydrogenated silicon came out at a third of the measured value, and a bulk diamond-like carbon at under a tenth. Three carbon films read 0.8 to 1.5 at room temperature, and 0.4 to 0.9 at 100 K.", "cautions": ["Some of these results are doubtful; see the notes after them."], "at_300_k_w_per_m_k": 1.15, "along_x_y_and_z_at_300_k_w_per_m_k": [0.985, 1.21, 1.25], "by_temperature_w_per_m_k": {"100 K": 0.465, "150 K": 0.729, "200 K": 0.919, "250 K": 1.05, "300 K": 1.15, "400 K": 1.27, "500 K": 1.34, "600 K": 1.38}, "notes_on_the_results": {"cautions": ["In this cell, halving or doubling the Gaussian changes the value at 100 K by 20%."]}}, "dielectric_response": {"method": "Perturbation theory in r²SCAN+rVV10 by our DFT code, on a shifted 2×2×2 mesh, with the ions' part from the harmonic modes at Γ. One soft mode can dominate that part in a cell.", "known_error": "These weren't checked against measurements, and defect levels in a quenched cell's gap can inflate them. In 16 cells the electronic constant was a median 7% above that of a method in VASP, and the static one 11%.", "electronic_dielectric_constant": 6.7, "static_dielectric_constant": 11.1, "mean_born_charges_e": {"C": -2.48, "H": -0.58, "N": -2.85, "Si": 2.69}}, "notes_on_the_results": {"remarks": ["1 of the 6 melts ended with crystallites or stacked layers, and is left out."]}, "run_times": ["r²SCAN+rVV10 relaxation, perturbation theory with a field and Allen–Feldman sums in our DFT code (106 atoms): 647 s on 16 vCPUs (AMD EPYC)."]}